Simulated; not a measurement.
{"formula": "Sc2HfNbO", "space_group": "P4/mmm", "property": "Bader charges", "method": {"name": "r²SCAN, with Bader's analysis of the density", "program": "our DFT code", "known_error": "In our tests on over 100 crystals, our DFT code's and VASP's mean charges of an element differed by 0.01 e in the median, and by about 0.3 e at most, in perchlorates, where our DFT code's match a calculation with all the electrons."}, "notes": ["A Bader charge is not an oxidation state: in a salt it's usually smaller, and in an alloy it also counts how the atoms share the space.", "Our own script averages the atoms' charges, and gives any maximum of the density on a bond between two like atoms of a non-metal or metalloid to those atoms.", "Electrons between the atoms, as in an electride, count as an atom's unless the density has a maximum there.", "The values leave out spin–orbit coupling."], "values": {"mean_charges_e": {"Sc": 1.32, "Hf": 0.58, "Nb": -1.67, "O": -1.54}, "mean_basin_volumes_Å3": {"Sc": 11.9, "Hf": 19.9, "Nb": 31.7, "O": 10.9}}, "structure": {"cell": {"a": 4.359, "c": 4.541}, "sites": [["Sc", "2e", 0, 0.5, 0.5], ["Hf", "1a", 0, 0, 0], ["Nb", "1c", 0.5, 0.5, 0], ["O", "1b", 0, 0, 0.5]], "relaxed_in": "r²SCAN", "starting_structure": "a calculated one from the Alexandria database"}, "ground_state": {"method": "r²SCAN", "program": "our DFT code", "energy_above_hull_meV_per_atom": 121, "magnetic_order": "none"}, "run_times": {"this_property": ["Our DFT code, r²SCAN single point with Bader charges (5 atoms, 1,008 k-points): 17 s on 4 vCPUs (Intel Xeon)."]}}